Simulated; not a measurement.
{"formula": "ScIn(PO4)2", "space_group": "I-4m2", "property": "second-order optical susceptibility", "method": {"name": "r²SCAN perturbation theory to third order, for the electrons at low frequency with the ions held", "program": "The DFT code, with our own scripts for the figures over directions", "known_error": "In our tests on 17 crystals with gaps over 1.5 eV in r²SCAN, a main entry was typically 15% from the one measured with infrared light and at worst 3 times it, in NaNO₂, and small entries were far rougher."}, "notes": ["The response has local fields but no excitons, and keeps r²SCAN's own gap, which is about 4.8 eV on its k-mesh, though a mesh can miss the band edges.", "d is half of χ⁽²⁾, in Voigt's notation with x, y and z along a, b and c. Symmetry, and Kleinman's at low frequency, gives the entries that aren't listed, and all change sign in the inverted crystal.", "A powder's d is Kurtz and Perry's root mean square over orientations, which ignores phase matching. The largest d is a size, without its sign.", "Miller's ratio is the powder's d over the cube of the mean linear susceptibility.", "The remaining notes are on the crystal's structure and ground state.", "The gap in r²SCAN is typically 20 to 30% too narrow, by our tests."], "values": {"powder_d_pm_per_V": 1.19, "largest_d_with_pump_and_harmonic_polarised_alike_pm_per_V": 1.63, "light_polarised_for_that_d": "at θ = 55° from z and φ = 0° from x", "d_pm_per_V": {"d31": 1.41}, "refractive_indices_for_light_polarised": {"across c": 1.809, "along c": 1.91}, "miller_ratio_pm_per_V": 0.086}, "structure": {"cell": {"a": 6.642, "c": 5.847}, "sites": [["Sc", "2a", 0, 0, 0], ["In", "2c", 0, 0.5, 0.25], ["P", "2b", 0, 0, 0.5], ["P", "2d", 0, 0.5, 0.75], ["O", "8i", 0.177, 0, 0.6698], ["O", "8i", 0.319, 0, 0.0848]], "relaxed_in": "r²SCAN", "starting_structure": "a calculated one, made by putting other elements into a structure from the Materials Project or the Crystallography Open Database and relaxing it with the learned potential PET-OMat"}, "ground_state": {"method": "r²SCAN", "program": "dft", "energy_above_hull_meV_per_atom": 17, "magnetic_order": "none"}, "run_times": {"this_property": ["r²SCAN DFPT Raman tensors and χ⁽²⁾ with their ground state (12 atoms, 3×3×3 k-mesh, 4×4×4 k-mesh for the density and further k-points of its own for the field's response): 14 s on 16 vCPUs (AMD EPYC)."]}}